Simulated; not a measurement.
{"formula": "Mn3Sc3S8", "space_group": "C2/m", "property": "band gap and magnetic moments under pressure", "method": {"name": "r²SCAN, from cells of slightly less and more volume with the shape and atoms relaxed, at 0 K", "program": "dft", "known_error": "In our tests of r²SCAN on nine mostly stiff crystals without moments, the gap's dE/d ln V was on average 1.0 eV from the measured one and its dE/dP 7 meV per GPa, though a soft crystal's error per GPa can be many times that, and those tests say nothing of a magnet's slopes."}, "notes": ["The remaining notes are on the crystal's structure and ground state.", "r²SCAN can choose the wrong magnetic order, or give one to a crystal that really has none."], "caution": "Some of these results are doubtful; see the notes after them.", "structure": {"cell": {"a": 12.965, "b": 7.386, "c": 7.326, "beta": 124.16}, "sites": [["Mn", "2a", 0, 0, 0], ["Mn", "4i", 0.3781, 0, 0.6303], ["Sc", "2c", 0, 0, 0.5], ["Sc", "4e", 0.25, 0.25, 0], ["S", "4i", 0.2391, 0, 0.7471], ["S", "4i", 0.2484, 0, 0.2389], ["S", "8j", 0.0077, 0.2315, 0.7713]], "relaxed_in": "r²SCAN", "starting_structure": "a calculated one from the Alexandria database"}, "values": {"gap_slope_with_pressure_meV_per_GPa": -13.4, "gap_slope_with_log_volume_eV": 1.0, "least_direct_gap_slope_with_log_volume_eV": 0.74, "log_moment_slope_with_log_volume": 0.23, "hydrostatic_bulk_modulus_GPa": 75.0}, "ground_state": {"method": "r²SCAN", "program": "dft", "energy_above_hull_meV_per_atom": 22, "band_gap_eV": 0.47, "magnetic_order": "antiferromagnetic", "kind_of_order_is_decided_in_this_method": false}, "notes_on_the_results": {"notes": ["With 2% less and more volume (steps of 0.02 in ln V), and the shape and atoms relaxed, in the same magnetic order, the pressure changes by +1.56 and −1.44 GPa, which is a bulk modulus of 75.0 GPa. Each 1% of volume changes a by 0.36%, b by 0.32% and c by 0.33%, and the angles too.", "The r²SCAN gap changes by −20 meV when squeezed and by +20 meV when stretched, so dE/d ln V is 1.00 eV and dE/dP is −13.4 meV per GPa.", "The least direct gap changes by −15 meV when squeezed and by +15 meV when stretched, so its dE/d ln V is 0.74 eV and its dE/dP is −9.9 meV per GPa.", "The integral of the spin density's size, which is 1.01 μB per atom, changes by −0.46% when squeezed and by +0.45% when stretched, so d ln m/d ln V is 0.23.", "A slope of under 1 eV in the volume is within the method's error, so even its sign is unsure.", "The remaining notes are on the crystal's structure and ground state.", "The crystal's relaxation began in space group R-3m with 14 atoms in the primitive cell, and didn't keep that symmetry.", "The magnetic order is undecided, since the lowest states are too close to rank with confidence.", "Against the structure on which the magnetic orders were first compared, the lowest one's relaxation strains the crystal by up to 2.0% and shifts atoms by up to 0.10 Å.", "Without a U, the gap in r²SCAN of a compound with moments on an open d shell can be several times too narrow."]}, "run_times": {"this_property": ["r²SCAN relaxation in a fixed cell, 7 runs (28 atoms, 64 k-points, spin-polarised): from 33 s to 3.3 min (both of those: 4 steps) on 16 vCPUs, summing to 11 min.", "r²SCAN single point with band energies, 3 runs (28 atoms, 64 k-points, bands at 17 k-points, spin-polarised): 38 to 44 s each on 16 vCPUs (Intel Xeon), summing to 2.0 min.", "Together these used 3.6 vCPU-hours."]}}